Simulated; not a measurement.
{"formula": "C12H18Br4", "space_group": "Cc", "property": "point defect", "of": {"defect": "O on Br's site", "site": ["Br", "4a", 0.3645, 0.02, 0.3069]}, "method": {"name": "r²SCAN+rVV10 supercell at one k-point, searched from several starting structures in PBEsol, corrected for its size, and set against HSE06's band edges", "program": "VASP 6.6.1, with our DFT code for the band edges and the permittivity, and pydefect 0.10.1 for the correction", "known_error": "Twenty-four acceptors' levels were 0.26 eV from measured ones on average, and mostly too deep; formation energies were 0.5 eV off for Schottky and Frenkel pairs, nearly all in halides, and a like calculation of neutral oxygen vacancies was 0.8 eV off."}, "notes": ["Charges from +1 to −1 were calculated, in a supercell of 204 atoms whose images lie 11.4 Å apart. There, at one mean-value k-point, away from Γ, VASP relaxed twelve defect structures with PBEsol, and then, with r²SCAN+rVV10, the best at each charge that the defect held. A relaxation stops, often at its first step in the second functional, once it is predicted to gain under 4 meV more in the first or 8 meV in the second, and that gain is counted. One that runs out of steps may have up to 50 meV left. The size correction (after Kumagai and Oba) uses a static permittivity of 2.9 to 3.2 by axis. Of three sites it is on the one that is lowest at a charge of −1, by 0.06 and 0.17 eV in PBEsol. Its other charges were started only there, and on another site its levels may differ. Of the four sites that Br has, only three were calculated.", "Only the nearest neighbours are listed, so longer bonds may be left out.", "The remaining notes are on the crystal's structure and ground state.", "In a crystal of molecules, the gap in r²SCAN+rVV10 was typically 35 to 45% narrower than by G₀W₀ in our tests."], "caution": "Some of these results are doubtful; see the notes after them.", "values": {"stable_charges": null, "transition_levels": null, "formation_energy_with_fermi_level_at_valence_band_top_eV": null, "formation_energy_with_fermi_level_in_mid_gap_eV": null}, "structure": {"cell": {"a": 6.545, "b": 31.113, "c": 7.548, "beta": 108.2}, "sites": [["C", "4a", 0, 0.0491, 0], ["C", "4a", 0.0085, 0.0815, 0.685], ["C", "4a", 0.1967, 0.1051, 0.2447], ["C", "4a", 0.2086, 0.1086, 0.7373], ["C", "4a", 0.2106, 0.0658, 0.1306], ["C", "4a", 0.2081, 0.1514, 0.7276], ["C", "4a", 0.3346, 0.1904, 0.0943], ["C", "4a", 0.3914, 0.2121, 0.9366], ["C", "4a", 0.3915, 0.4221, 0.3332], ["C", "4a", 0.4026, 0.1796, 0.7861], ["C", "4a", 0.4097, 0.1286, 0.3313], ["C", "4a", 0.4786, 0.1535, 0.1872], ["H", "4a", 0.0342, 0.3948, 0.899], ["H", "4a", 0.021, 0.017, 0.9513], ["H", "4a", 0.0443, 0.2709, 0.4905], ["H", "4a", 0.0487, 0.34, 0.3345], ["H", "4a", 0.0436, 0.0492, 0.6457], ["H", "4a", 0.0539, 0.1681, 0.6786], ["H", "4a", 0.0766, 0.1268, 0.1556], ["H", "4a", 0.1312, 0.0956, 0.3552], ["H", "4a", 0.1702, 0.1782, 0.043], ["H", "4a", 0.2333, 0.4362, 0.2646], ["H", "4a", 0.2682, 0.2361, 0.8747], ["H", "4a", 0.3184, 0.0707, 0.0474], ["H", "4a", 0.3629, 0.0918, 0.784], ["H", "4a", 0.3642, 0.3899, 0.3804], ["H", "4a", 0.3941, 0.1505, 0.4391], ["H", "4a", 0.3921, 0.4044, 0.0615], ["H", "4a", 0.4161, 0.1984, 0.6675], ["H", "4a", 0.4901, 0.132, 0.0766], ["Br", "4a", 0.2785, 0.3263, 0.7948], ["Br", "4a", 0.2901, 0.46, 0.6397], ["Br", "4a", 0.3119, 0.2344, 0.2777], ["Br", "4a", 0.3645, 0.02, 0.3069]], "relaxed_in": "r²SCAN+rVV10", "starting_structure": "a measured one from the Crystallography Open Database"}, "ground_state": {"method": "r²SCAN+rVV10", "program": "our DFT code", "energy_above_hull_meV_per_atom": 88, "magnetic_order": "none"}, "notes_on_the_results": {"notes": ["The band edges are HSE06's, by our DFT code, 5.4 eV apart. Aligned by the mean electrostatic potential, HSE06's valence-band top lies 0.48 eV below r²SCAN+rVV10's, and its conduction-band bottom 0.47 eV above r²SCAN+rVV10's, whose gap is 4.41 eV with the supercell's settings. Unless it is said below, a deep level stays put while those edges move, so its depth changes by that edge's shift.", "The defect's levels aren't settled, since at a charge of +1 a run didn't finish or didn't settle.", "The study goes on without counting those runs of the defect, so none of the numbers below is settled. As the Fermi level rises through the gap, the defect's charge goes from 0 to −1. (0/−1) lies 2.95 eV above the valence-band top and 2.40 eV below the conduction-band bottom. A missing state could only deepen the acceptor level.", "At a charge of −1, it has 1 C at 1.35 Å, where Br had 1 C at 1.99 Å, and lies 0.7 Å off the site. At a charge of 0, with one unpaired electron and 80% of the atoms' spin on one O, it has 1 C at 1.37 Å, where Br had 1 C at 1.99 Å, and lies 0.7 Å off the site.", "Formation energy, not settled: 3.14 eV with the Fermi level in mid-gap (3.14 eV at the valence-band top and 0.74 eV at the conduction-band bottom), with chemical potentials, counted from the elements at 0 K, of −2.96 eV for O and −0.21 eV for Br, in equilibrium with elemental C, solid HBr from the Materials Project, solid CH₄ from the Materials Project and solid (H₃O)Br from the Materials Project. By these energies the crystal can't form from Br₂ and H₂ at 1000 K and 1 bar (−1.08 eV for Br and −0.71 eV for H), so, of the growths that its competing phases allow, the one that needs the least of those gases is taken, whether or not it is the best. These energies put the crystal 88 meV per atom above its competing phases of other formulas, so it is taken as level with them, which narrows the chemical potentials' range or fixes them.", "At a charge of −1 the defect can capture a hole from the valence-band top, which frees 2.95 eV. Its luminescence isn't settled, since its levels aren't, so these numbers are only for information. The atoms then move, by 3.7 amu^½ Å in mass-weighted distance, and give 0.31 eV to phonons, so the emission peaks at 2.64 eV. Of that relaxation, 0.04 eV is the correction for the cell's size, mostly for the ions' polarisation beyond it. The motion and its forces are only those within the cell. By the forces that set off that motion, the phonons' mean energy is 96 meV, and so the Huang–Rhys factor is 3.2. That makes the band 0.41 eV wide at half its height in the cold, and 0.42 eV at 300 K. The two states' parabolas cross 5.6 eV up, which is the classical barrier to capture without light. Any error in HSE06's gap passes into these energies.", "At a charge of +1 at least one starting structure didn't settle, or rearranged the whole cell, and is left out."]}, "run_times": {"this_property": ["Our DFT code, r²SCAN single point, 2 runs (68 atoms): 12 s (15 k-points) and 27 s (60 k-points) on 16 vCPUs (AMD EPYC).", "Our DFT code, r²SCAN single point with band energies, 3 runs (68 atoms): from 17 s (15 k-points, bands at 13 k-points) to 29 s (15 k-points, bands at 35 k-points) on 16 vCPUs (AMD EPYC), summing to 65 s.", "Our DFT code, HSE06 single point with band energies (68 atoms, 9 k-points, bands at 2 k-points): 2.0 min on 32 vCPUs (AMD EPYC).", "Our DFT code, r²SCAN DFPT Γ-point phonons, permittivity and Born charges with their ground state (68 atoms, 15 k-points, further k-points of its own for the field's response): 5.5 min on 16 vCPUs (AMD EPYC).", "pydefect, finite-size charge corrections, 11 runs: 2 to 4 s each on 4 vCPUs (AMD EPYC), summing to 28 s.", "Its runs, timed or not, include those on the perfect crystal, and any on an element, but not those behind its hull of competing phases."]}}